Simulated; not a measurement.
{"formula": "Na2SO3", "space_group": "P-3", "property": "relaxed structure and ground state", "method": {"name": "vdW-DF3-opt2", "program": "VASP 6.6.1", "in_general": "The crystal is relaxed with density functional theory in VASP, a plane-wave PAW code, using vdW-DF3-opt2, a nonlocal van der Waals functional, with spin. DFT starts from a learned potential's guess (PET-MAD or PET-OMat) where that lies near the starting structure, and from the starting structure too where the guess goes far. A few collinear magnetic orders are tried wherever a moment survives, and the relaxation keeps the starting symmetry unless such an order lowers it. All this is at 0 K, for perfectly ordered crystals, without zero-point energy, spin–orbit coupling or a Hubbard U. VASP gives the energies, forces and stresses, and our own optimiser moves the atoms and the cell, with the stress corrected for the finite cutoff."}, "values": {"volume_Å3_per_atom": 13.05, "density_g_per_cm3": 2.67, "formation_energy_eV_per_atom": -1.792, "band_gap_eV": 4.87, "least_direct_gap_eV": 5.15, "magnetic_order": "none"}, "structure": {"cell": {"a": 5.463, "c": 6.057}, "sites": [["Na", "1a", 0, 0, 0], ["Na", "1b", 0, 0, 0.5], ["Na", "2d", "1/3", "2/3", 0.1569], ["S", "2d", "1/3", "2/3", 0.6612], ["O", "6g", 0.1159, 0.3806, 0.7656]], "relaxed_in": "vdW-DF3-opt2", "starting_structure": "a calculated one from the Materials Project", "before_relaxation": {"space_group": "P-3", "cell": {"a": 5.523, "c": 6.199}, "sites": [["Na", "1a", 0, 0, 0], ["Na", "1b", 0, 0, 0.5], ["Na", "2d", "1/3", "2/3", 0.1659], ["S", "2d", "1/3", "2/3", 0.6649], ["O", "6g", 0.1208, 0.3823, 0.7652]]}}, "notes_on_the_results": {"notes": ["Relaxed Na₂SO₃: space group P-3, 12 atoms in the primitive cell, 13.05 Å³ per atom, 2.67 g/cm³", "Neighbours: Na1 has 6 O at 2.33 Å [NaO₆ octahedron, angles 87 to 93°]. Na2 has 6 O at 2.45 Å [NaO₆ octahedron, angles 82 to 98°]. Na3 has 6 O (3 at 2.38 and 3 at 2.76 Å) and 2 S at 3.00 and 3.05 Å [3 more O at 3.18 Å]. S has 3 O at 1.55 Å and 2 Na at 3.00 and 3.05 Å. O has 1 S at 1.55 Å and 4 Na (3 at 2.33 to 2.45 and 1 at 2.76 Å). The shortest Na–Na distance is 3.03 Å.", "Formation energy: −1.792 eV per atom, from bcc Na (space group Im-3m), orthorhombic S₈ (space group Fddd) and O₂ molecules.", "Magnetism: no moments survive from a start with parallel spins.", "Band gap (vdW-DF3-opt2): 4.87 eV, indirect, from A to a point near k = (0.33, 0.33, 0.13). The least direct gap is 5.15 eV, at a point near k = (0.29, 0.29, 0.19). Here k is in the reciprocal axes of the conventional cell."]}, "run_times": {"this_calculation": ["VASP, vdW-DF3-opt2 single point, 2 runs (12 atoms): 25 s (36 k-points, spin-polarised, light settings) and 52 s (150 k-points) on 16 vCPUs (AMD EPYC).", "The learned potential PET-OMat, finite-difference Hessian to precondition DFT's relaxation (12 atoms): 9 s on 4 vCPUs (AMD EPYC).", "VASP, vdW-DF3-opt2 relaxation (12 atoms, 36 k-points, 3 steps): 82 s on 16 vCPUs (AMD EPYC).", "VASP, vdW-DF3-opt2 single point with band energies, 3 runs (12 atoms, 72 k-points): from 42 s (bands at 15 k-points) to 1.8 min (bands at 160 k-points) on 16 vCPUs, summing to 3.2 min.", "Together these used 94 vCPU-minutes."]}}